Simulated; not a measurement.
{"formula": "Zr3Ru2IrGa3", "space_group": "P-62m", "property": "Mössbauer parameters", "of": {"nucleus": "99Ru"}, "method": {"name": "r²SCAN", "program": "dft", "known_error": "In our tests its isomer shifts missed 11 measured ones by 0.06 mm/s on average, of a range of 1.9."}, "notes": ["The parameters are for atoms at rest. Velocities are for the γ ray of 89.4 keV. The coupling is eQVzz, for the excited level's tabulated quadrupole moment Q of +231 mb (Stone, IAEA, INDC(NDS)-0833, 2021).", "The isomer shift is against Ru metal, from the density at the nucleus by a straight line that is fitted to the measured shifts of 11 sites. Four of those are complex ions, which we calculated in salts of our own choice. We haven't compared this nucleus's calculated couplings with measured ones.", "Spin–orbit coupling is left out, which can move the gradients at and beside Ir. In our tests it moved some heavy elements' by next to nothing, and Bi's in Bi₂Se₃ by over half."], "values": {"sites": {"Ru": {"isomer_shift_mm_per_s": 0.01, "quadrupole_coupling_mm_per_s": 0.79, "Vzz_1e21_V_per_m2": 10.2, "asymmetry": 0, "Vzz_axis": "along c"}}}, "structure": {"cell": {"a": 7.203, "c": 3.396}, "sites": [["Zr", "3f", 0.3989, 0, 0], ["Ru", "2d", "1/3", "2/3", 0.5], ["Ir", "1a", 0, 0, 0], ["Ga", "3g", 0.7316, 0, 0.5]], "relaxed_in": "r²SCAN", "starting_structure": "a calculated one from the Open Quantum Materials Database"}, "ground_state": {"method": "r²SCAN", "program": "dft", "energy_above_hull_meV_per_atom": 64, "magnetic_order": "none"}, "notes_on_the_results": {"notes": ["By Löwdin's projections, Ru's d orbitals hold 7.46 electrons, and dxy + dx²−y² − (dxz + dyz)/2 − dz² is +0.04, with z along the axis of Vzz. These counts move charge from anions to cations, so they compare only between sites with like neighbours, and to about 0.03 electron. A positive imbalance makes Vzz more positive, but uneven p orbitals, which aren't counted, often outweigh it."]}, "run_times": {"this_property": ["r²SCAN single point with electric field gradients (9 atoms, 3,456 k-points): 26 s on 16 vCPUs (AMD EPYC).", "r²SCAN single point with electric field gradients (9 atoms, 1,539 k-points): 49 s on 4 vCPUs (AMD EPYC).", "r²SCAN single point (9 atoms, 735 k-points): 34 s on 4 vCPUs (AMD EPYC).", "Together these used 12 vCPU-minutes."]}}